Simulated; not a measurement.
{"formula": "MgIn2(BO3)2", "space_group": "P-1", "property": "Bader charges", "method": {"name": "r²SCAN, with Bader's analysis of the density", "program": "our DFT code", "known_error": "In our tests on over 100 crystals, our DFT code's and VASP's mean charges of an element differed by 0.01 e in the median, and by about 0.3 e at most, in perchlorates, where our DFT code's match a calculation with all the electrons."}, "notes": ["A Bader charge is not an oxidation state: in a salt it's usually smaller, and in an alloy it also counts how the atoms share the space.", "Our own script averages the atoms' charges, and gives any maximum of the density on a bond between two like atoms of a non-metal or metalloid to those atoms.", "The remaining notes are on the crystal's structure and ground state.", "The gap in r²SCAN is typically 20 to 30% too narrow, by our tests."], "values": {"mean_charges_e": {"Mg": 1.79, "In": 1.38, "B": 2.4, "O": -1.56}, "mean_basin_volumes_Å3": {"Mg": 4.9, "In": 17.0, "B": 1.6, "O": 14.9}}, "structure": {"cell": {"a": 5.047, "b": 5.239, "c": 6.018, "alpha": 65.94, "beta": 75.77, "gamma": 65.25}, "sites": [["Mg", "1a", 0, 0, 0], ["In", "2i", 0.2614, 0.6489, 0.6077], ["B", "2i", 0.2914, 0.2612, 0.216], ["O", "2i", 0.0895, 0.5386, 0.2183], ["O", "2i", 0.1544, 0.0554, 0.2628], ["O", "2i", 0.4127, 0.8261, 0.807]], "relaxed_in": "r²SCAN", "starting_structure": "a calculated one from the Alexandria database"}, "ground_state": {"method": "r²SCAN", "program": "our DFT code", "energy_above_hull_meV_per_atom": 104, "magnetic_order": "none"}, "run_times": {"this_property": ["Our DFT code, r²SCAN single point with Bader charges (11 atoms, 294 k-points): 19 s on 16 vCPUs (AMD EPYC)."]}}